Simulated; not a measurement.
{"formula": "InAsS3", "space_group": "Cmc2_1", "property": "point defect", "of": {"defect": "As on In's site"}, "method": {"name": "r²SCAN+rVV10 supercell at one k-point, searched from several starting structures in PBEsol, corrected for its size, and set against HSE06's band edges", "program": "VASP 6.6.1, with our DFT code for the band edges and the permittivity, and pydefect 0.10.1 for the correction"}, "notes": ["Charges from +2 to 0 were calculated, in a supercell of 50 atoms whose images lie 9.7 Å apart. There, at one mean-value k-point, away from Γ, VASP relaxed ten defect structures with PBEsol, and then, with r²SCAN+rVV10, the best at each charge that the defect held. A relaxation stops, often at its first step in the second functional, once it is predicted to gain under 4 meV more in the first or 8 meV in the second, and that gain is counted. One that runs out of steps may have up to 50 meV left. The size correction (after Kumagai and Oba) uses a static permittivity of 8 to 96 by axis.", "Only the nearest neighbours are listed, so longer bonds may be left out.", "The remaining notes are on the crystal's structure and ground state.", "The gap in r²SCAN+rVV10 is typically 20 to 30% too narrow, by our tests."], "caution": "Some of these results are doubtful; see the notes after them.", "structure": {"cell": {"a": 3.692, "b": 18.704, "c": 6.313}, "sites": [["In", "4a", 0, 0.164, 0], ["As", "4a", 0, 0.3546, 0.001], ["S", "4a", 0, 0.0803, 0.3419], ["S", "4a", 0, 0.2505, 0.6501], ["S", "4a", 0, 0.4137, 0.3225]], "relaxed_in": "r²SCAN+rVV10", "starting_structure": "a calculated one from the Alexandria database"}, "values": {"host_band_gap_eV": 1.5, "stable_charges": [0], "further_charges_may_be_stable": true, "transition_levels": [], "formation_energy_with_fermi_level_at_valence_band_top_eV": {"0": 0.1}, "formation_energy_with_fermi_level_in_mid_gap_eV": 0.1, "growth_for_these_energies": {"favours_the_defect": "most", "chemical_potentials_from_elements_at_0_K_eV": {"As": -0.43, "In": -1.93}, "in_equilibrium_with": ["the phases into which the crystal would decompose, in its place", "solid As₂S₃ from the Materials Project", "solid In₂S₃ from the Materials Project"]}}, "ground_state": {"method": "r²SCAN+rVV10", "program": "our DFT code", "energy_above_hull_meV_per_atom": 40, "magnetic_order": "none"}, "notes_on_the_results": {"notes": ["Aligned by the mean electrostatic potential, HSE06's valence-band top lies 0.21 eV below r²SCAN+rVV10's, and its conduction-band bottom 0.17 eV above r²SCAN+rVV10's, whose gap is 1.12 eV with the supercell's settings. Unless it is said below, a deep level stays put while those edges move, so its depth changes by that edge's shift.", "The defect is neutral at every Fermi level, with no level in the gap.", "At a charge of 0, it has 3 S at 2.25 to 2.38 Å, where In had 6 S at 2.60 to 2.74 Å (of which 3 S are now 3.12 to 3.17 Å away), and lies 0.5 Å off the site.", "These energies put the crystal 40 meV per atom above its competing phases of other formulas, so it is taken as level with them, which narrows the chemical potentials' range or fixes them.", "No run was made at a negative charge, since the search stops where PBEsol shows no level of the defect's own for more electrons, so such a state isn't ruled out."], "on_the_method": {"known_error": "This sort of defect wasn't checked systematically, but donors' levels deeper than 0.1 eV were 0.4 eV from measured ones on average, and anion vacancies' 0.6 eV; formation energies were 0.5 eV off for Schottky and Frenkel pairs, nearly all in halides, and a like calculation of neutral oxygen vacancies was 0.8 eV off."}}, "run_times": {"this_property": ["Our DFT code, r²SCAN single point, 2 runs (10 atoms): 10 s (40 k-points) and 15 s (200 k-points) on 4 vCPUs (AMD EPYC).", "Our DFT code, r²SCAN single point with band energies, 3 runs (10 atoms, 40 k-points): from 10 s (bands at 8 k-points) to 21 s (bands at 63 k-points) on 4 vCPUs (AMD EPYC), summing to 45 s.", "Our DFT code, HSE06 single point with band energies (10 atoms, 100 k-points, bands at 2 k-points): 2.2 min on 16 vCPUs (Intel Xeon).", "Our DFT code, r²SCAN single point with band energies (10 atoms, 135 k-points, bands at 4 k-points): 17 s on 4 vCPUs (Intel Xeon).", "Our DFT code, r²SCAN DFPT Γ-point phonons, permittivity and Born charges with their ground state (10 atoms, 60 k-points, 240-point k-mesh for the density and further k-points of its own for the field's response): 67 s on 16 vCPUs (Intel Xeon).", "pydefect, finite-size charge corrections, 5 runs: 2 to 4 s each on 4 vCPUs (Intel Xeon), summing to 14 s.", "Its runs, timed or not, include those on the perfect crystal, and any on an element, but not those behind its hull of competing phases."]}}